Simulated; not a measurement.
{"formula": "C17H15ClN2O5", "space_group": "P-1", "property": "refractive index and optical absorption", "method": {"name": "r²SCAN+rVV10 by independent particles, moved to HSE06's gap, without excitons, local fields, phonons or spin–orbit coupling", "program": "dft", "known_error": "In our tests on three crystals of molecules or rare-gas atoms the refractive index was 6 to 9% too high, partly because their relaxed cells are denser than the measured ones."}, "notes": ["Local fields, which are strong in a molecule or a molecular ion, would lower the index most along its bonds, and can halve the birefringence, though they hardly changed a carbonate's.", "The onsets rest on HSE06's gap, which is too narrow in such crystals, and leave out excitons, which lower a real edge and so take back much of that error, or reverse it. In our two tests, that gap lay 0.3 and 0.4 eV above the measured edge of absorption.", "Coordinates of k are in the reciprocal axes of the conventional cell."], "caution": "The crystal's structure or ground state is in some doubt; see the notes after the results.", "values": {"refractive_index_at_long_wavelengths": 1.83, "electronic_permittivity": 3.41, "refractive_index_at_589_nm": 1.93, "refractive_index_at_589_nm_by_polarisation": {"at 22° from c": 1.62, "at 4° from a": 1.87, "at 31° from b": 2.29}, "birefringence_at_long_wavelengths": 0.494, "birefringence_at_589_nm": 0.671, "abbe_number": 9.0, "onset_of_direct_absorption_at_1_per_μm_eV": 2.81, "onset_above_band_gap_eV": 0.02, "onset_of_direct_absorption_at_10_per_μm_eV": 3.36, "direct_absorption_at_589_nm_per_μm": 0, "efficiency_of_an_ideal_solar_cell_0.5_μm_thick_by_direct_absorption_percent": 6.5}, "structure": {"cell": {"a": 6.984, "b": 7.641, "c": 15.925, "alpha": 84.17, "beta": 83.4, "gamma": 66.06}, "sites": [["C", "2i", 0.0648, 0.4158, 0.171], ["C", "2i", 0.065, 0.7145, 0.3366], ["C", "2i", 0.0718, 0.2372, 0.2042], ["C", "2i", 0.0928, 0.509, 0.6131], ["C", "2i", 0.1014, 0.9779, 0.7248], ["C", "2i", 0.0963, 0.3548, 0.415], ["C", "2i", 0.106, 0.798, 0.7661], ["C", "2i", 0.1106, 0.3332, 0.6516], ["C", "2i", 0.1127, 0.1624, 0.4519], ["C", "2i", 0.1356, 0.4353, 0.8332], ["C", "2i", 0.2356, 0.1646, 0.9304], ["C", "2i", 0.2541, 0.5834, 0.367], ["C", "2i", 0.2597, 0.9609, 0.9392], ["C", "2i", 0.2665, 0.4086, 0.4055], ["C", "2i", 0.2661, 0.5726, 0.087], ["C", "2i", 0.3019, 0.6457, 0.7739], ["C", "2i", 0.3156, 0.4672, 0.8071], ["H", "2i", 0.0415, 0.8438, 0.5405], ["H", "2i", 0.1123, 0.9522, 0.9282], ["H", "2i", 0.1778, 0.1303, 0.5135], ["H", "2i", 0.1808, 0.5792, 0.0326], ["H", "2i", 0.2168, 0.0498, 0.4106], ["H", "2i", 0.2288, 0.5456, 0.6049], ["H", "2i", 0.2563, 0.9823, 0.7116], ["H", "2i", 0.2107, 0.7112, 0.1145], ["H", "2i", 0.2606, 0.235, 0.6734], ["H", "2i", 0.3093, 0.9002, 1.0016], ["H", "2i", 0.3889, 0.6213, 0.36], ["H", "2i", 0.3783, 0.8802, 0.8909], ["H", "2i", 0.4331, 0.5242, 0.0675], ["H", "2i", 0.4431, 0.6685, 0.7517], ["H", "2i", 0.4659, 0.3463, 0.8103], ["O", "2i", 0.1532, 0.2498, 0.855], ["O", "2i", 0.2503, 0.4289, 0.1497], ["O", "2i", 0.2754, 0.2505, 0.9803], ["O", "2i", 0.3285, 0.9685, 0.1477], ["O", "2i", 0.3996, 0.0777, 0.2551], ["N", "2i", 0.0691, 0.8845, 0.2962], ["N", "2i", 0.2819, 0.0809, 0.2034], ["Cl", "2i", 0.4962, 0.7499, 0.5563]], "relaxed_in": "r²SCAN+rVV10", "starting_structure": "a measured one from the Crystallography Open Database"}, "ground_state": {"method": "r²SCAN+rVV10", "program": "dft", "energy_above_hull_meV_per_atom": 360, "magnetic_order": "none"}, "notes_on_the_results": {"notes": ["Every transition is moved up by 0.86 eV, which makes the least direct gap 2.79 eV, as in HSE06. That is also its band gap.", "The transition across r²SCAN+rVV10's least direct gap, at the zone-boundary point k = (0, 0.5, 0), is forbidden or nearly so: its Kane energy 2|p|²/m is under 0.01 eV. The first transition at that point whose mean Kane energy is 1 eV or more lies 0.62 eV higher.", "Some polarisation reaches 1 per μm at 2.79 eV, and at 3.58 eV all of them do, a spread of 0.79 eV. The first polarisation lies at 19° from b and the last at 31° from c, 79° apart.", "Up to 10 eV, the mean ε₂, smoothed by 0.1 eV, has 5 peaks, of which the lowest in energy and the most prominent are 4.0 at 3.6 eV, 4.1 at 5.9 eV, 2.4 at 6.5 eV and 1.9 at 9.6 eV.", "The mean indices, the absorption, its onsets and the efficiency are from n and k averaged over the three principal polarisations, whose permittivities are the eigenvalues of the complex tensor. The electronic permittivity is the mean of those eigenvalues in the static limit, and so needn't be the mean index squared.", "Sunlight (AM1.5G) offers 3.2 mA/cm² above the band gap of 2.79 eV, of which a film 500 nm thick on a mirror, with no reflection at its front, absorbs 2.9. With only the radiative loss of a perfect absorber with that gap, a film's efficiency would be 6.5%.", "The remaining notes are on the crystal's structure and ground state.", "Its volume ends 9% smaller and its cell's c ends 8% shorter than in the measured structure from which it began. The calculation leaves out thermal and zero-point expansion.", "In our tests on crystals of molecules, so narrow a gap in r²SCAN+rVV10 was typically 25 to 40% narrower than HSE06's, which may itself be too narrow."]}, "run_times": {"this_property": ["HSE06 single point with band energies (80 atoms, 12 k-points, bands at 6 k-points): 68 s on 32 vCPUs (Intel Xeon).", "r²SCAN+rVV10 single point with independent-particle optics (80 atoms, 24 k-points, 12-point k-mesh for the optics, 319 bands, k·p interpolation between the k-points): 74 s on 16 vCPUs (Intel Xeon).", "r²SCAN+rVV10 single point with independent-particle optics (80 atoms, 24 k-points, 1 k-point for the optics, 103 empty bands): 77 s on 16 vCPUs (Intel Xeon).", "Together these used 77 vCPU-minutes."]}}